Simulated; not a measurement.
{"material": "amorphous Sn₇₃Zr₂₇ oxide", "nominal_atomic_percent": {"O": 66.67, "Sn": 24.33, "Zr": 9.0}, "how_its_cells_were_made": "The learned potential PET-MAD-S 1.6 cooled 6 melts of about 100 atoms (starting temperature 3600 to 4200 K) at 82 to 240 K/ps, with its pressure corrected to DFT's, to 45% of their starting temperature, and then to 300 K in a few ps. VASP, in r²SCAN+rVV10 without spin, then relaxed each glass's atoms and volume at 0 K. Springs kept the hot anions from pairing. So fast a quench leaves more disorder than a real glass has, and the composition may really crystallise or unmix.", "cell": "Number 3 of 6. One cell's values scatter about the glass's.", "atoms_in_the_cell": {"O": 66, "Sn": 24, "Zr": 9}, "structure": {"method": "A learned potential's quench, last relaxed in r²SCAN+rVV10 by our DFT code.", "cubic_cell_side_angstrom": 10.891, "positions_angstrom": {"O": [[10.37, 0.29, 7.29], [8.66, 8.98, 8.7], [4.26, 2.22, 1.06], [7.39, 10.8, 10.28], [3.82, 7.03, 7.21], [10.19, 10.08, 1.31], [8.85, 2.39, 6.21], [8.25, 5.44, 1.4], [0.01, 1.1, 4.35], [1.66, 3.57, 10.57], [10.46, 3.49, 7.75], [6.8, 6.4, 7.67], [9.71, 3.85, 3.86], [1.67, 10.6, 2.69], [4.99, 10.54, 9.99], [0.8, 6.71, 8.11], [7.59, 3.35, 8.63], [4.63, 10.83, 7.48], [10.53, 1.79, 1.87], [3.71, 2.59, 6.18], [1.01, 3.11, 5.47], [7.68, 0.46, 7.59], [10.6, 7.14, 2.57], [8.51, 6.87, 4.06], [4.68, 4.45, 2.88], [2.12, 8.16, 0.72], [1.51, 7.97, 5.64], [2.31, 10.84, 5.58], [4.29, 2.02, 9.36], [10.82, 9.27, 4.11], [3.38, 10.28, 0.91], [4.97, 4.44, 8.0], [3.58, 6.95, 9.96], [7.93, 9.13, 2.65], [8.42, 5.19, 6.26], [6.47, 5.8, 10.13], [1.27, 4.56, 2.35], [2.02, 1.53, 7.92], [6.12, 10.8, 4.85], [0.73, 6.2, 10.72], [5.13, 8.07, 1.83], [9.86, 0.91, 9.88], [3.32, 5.38, 4.88], [5.75, 7.7, 4.28], [8.51, 8.07, 0.19], [8.72, 10.54, 5.04], [9.25, 7.89, 6.27], [7.1, 2.79, 0.35], [4.43, 1.83, 3.94], [5.65, 0.14, 1.95], [0.29, 5.73, 5.5], [3.33, 5.8, 1.4], [2.54, 7.5, 3.24], [2.1, 4.65, 7.97], [6.24, 2.66, 5.74], [1.68, 0.76, 10.6], [2.24, 2.29, 2.58], [6.92, 8.91, 6.77], [5.95, 5.25, 5.41], [8.13, 1.24, 3.14], [9.85, 3.49, 10.24], [5.94, 8.25, 9.41], [3.97, 10.01, 3.88], [0.26, 9.2, 10.03], [2.86, 9.29, 9.25], [9.15, 5.7, 9.36]], "Sn": [[6.83, 4.25, 7.0], [4.65, 3.74, 4.75], [7.6, 1.34, 5.02], [6.02, 9.47, 3.22], [3.37, 3.17, 8.05], [3.2, 0.34, 9.12], [0.26, 2.13, 0.06], [1.29, 10.0, 0.8], [6.3, 10.06, 8.42], [10.01, 4.1, 5.78], [9.23, 9.92, 10.44], [1.99, 9.3, 4.21], [0.46, 2.91, 3.37], [7.97, 4.43, 10.6], [3.61, 0.75, 2.41], [7.84, 7.19, 9.35], [4.98, 6.38, 8.67], [8.6, 7.24, 2.06], [10.43, 7.39, 4.72], [0.86, 1.22, 6.2], [1.4, 6.47, 1.73], [3.05, 3.8, 1.47], [1.59, 7.75, 9.57], [8.91, 9.77, 6.82]], "Zr": [[7.21, 7.07, 5.68], [5.96, 1.26, 0.25], [4.31, 6.48, 3.23], [4.33, 8.68, 0.07], [9.68, 10.89, 3.15], [2.22, 6.22, 6.43], [0.31, 4.88, 9.2], [4.32, 0.56, 5.57], [9.09, 2.01, 8.3]]}}, "density": {"method": "The volume that VASP's r²SCAN+rVV10 gave after the learned potential's quench.", "known_error": "It was 4% from the measured density (root mean square) in 45 oxide glasses and dense films.", "g_per_cm3": 6.07}, "thermal_conductivity": {"method": "Calculated by the harmonic theory of Allen and Feldman, in r²SCAN+rVV10 without spin, by our plane-wave PAW DFT code. That relaxed the cell's atoms again at its volume, to 0.003 eV/Å, and found its force constants by perturbation theory, at 500 eV and Γ. They were interpolated to 4×4×4 wavevectors, with the long-ranged forces of the Born charges. A mode's diffusivity sums its couplings to the others by the heat flux, and we gave that sum's delta function a Gaussian's standard deviation of 1.1 meV, which is four spacings of the lower half of the modes. The modes have Bose–Einstein statistics, and the structure is frozen at every temperature. Anharmonicity, the long free paths of sound waves, any electrons' heat and a film's interfaces are left out.", "known_error": "It usually reads low, and it failed its check on films. For about 55 bulk oxide glasses at room temperature, it gave a median 0.8 of the measured value, and 0.65 to 1.1 for eight in ten. About a quarter of those were measured as diffusivities, which we multiplied by our own heat capacities. For 19 oxide and nitride films the median was 0.8 too, but that range was 0.5 to 1.6, and it predicted the changes between one laboratory's films no better than assuming none. In–Zn and In–Ga–Zn oxides read 0.45 to 0.75, and no oxide of Hf or Zr could be checked. Other temperatures are nearly unchecked, and the cold values can be much lower still, as Si₃N₄'s was at 100 K.", "at_300_k_w_per_m_k": 0.856, "along_x_y_and_z_at_300_k_w_per_m_k": [0.817, 0.943, 0.807], "by_temperature_w_per_m_k": {"100 K": 0.437, "150 K": 0.598, "200 K": 0.714, "250 K": 0.797, "300 K": 0.856, "400 K": 0.929, "500 K": 0.97, "600 K": 0.994}}, "dielectric_response": {"method": "Perturbation theory in r²SCAN+rVV10 by our DFT code, on a shifted 2×2×2 mesh, with the ions' part from the harmonic modes at Γ. One soft mode can dominate that part in a cell.", "known_error": "These weren't themselves checked against measurements. In 356 oxide cells both constants were a median 2% above those of a method in VASP, whose static constant erred by about 25% against measured oxides. That one was 1.6 to 1.8 times too high for five of nine films with much La or Zr, and only 0.4 to 0.6 of the four highest measured constants, those of Nb₂O₅, SrTa₂O₆, LaLuO₃ and a bismuth borate.", "electronic_dielectric_constant": 4.21, "static_dielectric_constant": 14.7, "mean_born_charges_e": {"O": -2.2, "Sn": 4.14, "Zr": 5.06}}, "notes_on_the_results": {"remarks": ["2 of the 6 melts showed Bragg peaks at first, and ended amorphous only when cooled again, faster."]}, "run_times": ["r²SCAN+rVV10 relaxation, perturbation theory with a field and Allen–Feldman sums in our DFT code (99 atoms): 683 s on 16 vCPUs (AMD EPYC)."]}